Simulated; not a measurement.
{"material": "amorphous SiO₂/largely crystalline HfO₂ with an oxide layer of 75% Th and 25% B", "family": "dipole layers between amorphous silica and largely crystalline hafnia", "design": {"dopant": "B", "codopant": "Th", "share": 75}, "added_cations_1e14_per_cm2": {"B": 1.81, "Th": 5.44}, "method": "Learned potentials made this structure. NEP89 quenched the two films, and PET-MAD relaxed them, and then, with every mass set to 25 u, melted the middle of the stack at 5000 K, held it at 3200 K for 4.5 ps, cooled it to 1400 K in 9 ps and then to 100 K, and relaxed it. r²SCAN at 500 eV (PAW, Γ point, dipole correction) then relaxed it for up to 12 steps, towards 0.12 eV/Å. Atoms tagged 0 stayed where the potentials put them, and those tagged 2 moved as one body. The undoped stacks' and crystalline oxides' values were calculated beforehand in the DFT code, with the same PAW files. A threshold shift is the vacuum step of a blank, which is the same stack with a layer of HfO₂, less this stack's.", "check_against_measurements": "This method missed its check: for six elements, differences between mean shifts were 0.32 V off, where 0.25 was allowed and predicting no change gives 0.44. That supports a large change's direction, and not its size. The other quantities are unchecked. No measured shift was compared for B. No measured shift was compared for Th.", "limits": "There is no silicon channel, gate metal or fixed charge, and the layer was put at the interface by hand. The potentials have no explicit long-range electrostatics. PET-MAD's energies favour large dipoles more than r²SCAN's do, so it probably exaggerates differences between layers. The slab's free faces can set its gap. The melt's height is fixed by an assumed volume for each oxide, which the added thickness mostly repeats.", "note": "This is one small glass. Its step scatters from glass to glass by 0.6 to 1.2 V, depending on the layer, so only the mean of many is a prediction. A state's shares are as the DFT code divides it among the atoms, and another division would give other shares.", "zero_of_the_shifts": "The blank only adds HfO₂ to HfO₂, which should shift nothing, yet its vacuum step lies 0.26 ± 0.05 V from that of the stack with no layer, for an unknown cause. So the zero of these shifts is unsure by about that much, and those from the blank were mostly more negative than the measured ones.", "threshold_shift_of_all_cells_V": {"mean": -0.376, "standard_error": 0.064, "cells": 128, "mean_from_the_stack_with_no_layer": -0.111}, "r2SCAN": {"vacuum_step_hafnia_less_silica_eV": -1.023, "slab_gap_eV": 4.312, "highest_filled_state_shares": {"O": 0.95, "Si": 0.0, "Hf": 0.05, "Th": 0.0, "B": 0.0}, "lowest_empty_state_shares": {"O": 0.48, "Si": 0.0, "Hf": 0.45, "Th": 0.06, "B": 0.01}, "threshold_shift_V": -0.253, "largest_force_left_eV_per_angstrom": 0.069, "dopants": {"B": {"effective_coordination_number": 2.98, "oxygen_bond_angstrom": 1.377, "share_of_its_oxygens_on_Si": 0.33, "share_of_its_oxygens_on_Hf": 0.5}, "Th": {"effective_coordination_number": 5.59, "oxygen_bond_angstrom": 2.356, "share_of_its_oxygens_on_Si": 0.29, "share_of_its_oxygens_on_Hf": 0.74}}, "Si_O_Si_bridges": 42, "oxygens_on_one_Si": 12, "O_O_bonds": 0}, "structure_from_the_learned_potentials": {"cell_angstrom": [10.5, 10.5, 30.0], "elements": "O O O O O O Si O Si Si Si O O O O O Si Si Si O O O O O O Si Si Si O O O Si O O O O Si O O O O Si O O O O Si Si O O Si Si O O Si O O O O O Si Si Si Si O O O Si O O O Si O O Hf O O Hf Hf Hf O O O Hf O O O O Hf O O O Hf O O Hf O O O O Hf O Hf O O Hf O O O O O O Hf Hf Hf O Hf Hf O O O Hf Hf O Hf O O O Hf O Hf O O O O O O O O Hf Hf O O Hf O O Th B O O O Th Th O O Th O Th O O O O O O Th O B", "tags": "01000110010010111010110110011101111010000110111101110000110000011010101022221112112112212212212122211122122221112211111112221112121121212122221111111111111111111111111", "positions_angstrom": [[2.609, 7.785, 8.478], [2.789, 1.254, 16.611], [5.663, 5.964, 8.695], [4.306, 8.141, 6.53], [8.296, 1.01, 6.367], [9.888, 9.864, 13.451], [10.454, 5.031, 11.999], [8.242, 5.737, 7.69], [5.286, 4.387, 8.629], [9.834, 0.328, 14.756], [10.488, 8.053, 6.644], [6.395, 3.799, 7.62], [3.904, 2.163, 14.259], [2.153, 3.563, 5.91], [5.192, 3.733, 10.094], [1.14, 9.816, 9.726], [4.044, 6.225, 14.253], [8.825, 5.439, 6.204], [1.313, 8.237, 9.338], [3.838, 4.085, 7.967], [4.053, 1.441, 9.598], [3.485, 6.53, 12.715], [0.274, 1.742, 6.2], [5.213, 10.305, 15.798], [6.099, 0.249, 10.702], [6.728, 1.001, 6.697], [0.624, 3.317, 6.444], [6.024, 0.296, 12.313], [7.699, 6.828, 9.995], [8.417, 5.016, 18.913], [6.477, 1.127, 8.325], [5.358, 0.508, 9.317], [2.848, 8.874, 16.138], [9.008, 8.249, 11.649], [3.761, 2.634, 12.011], [6.797, 8.0, 7.714], [0.988, 3.473, 9.582], [1.538, 8.068, 6.126], [9.853, 0.628, 8.394], [2.889, 5.972, 6.455], [6.051, 10.086, 6.273], [2.053, 7.247, 12.343], [0.623, 1.982, 10.104], [4.785, 4.361, 5.55], [0.122, 3.712, 12.91], [2.531, 3.61, 10.006], [3.869, 2.834, 10.418], [0.027, 0.507, 9.829], [9.567, 6.902, 5.906], [0.273, 4.642, 10.461], [8.912, 9.767, 12.179], [8.08, 6.925, 11.55], [9.976, 4.324, 5.874], [4.895, 9.647, 8.595], [7.15, 6.618, 8.507], [6.222, 2.207, 5.713], [4.706, 10.035, 12.835], [1.648, 7.553, 10.797], [7.487, 4.775, 5.441], [0.604, 3.731, 7.999], [3.409, 4.463, 6.433], [5.507, 8.925, 7.276], [6.265, 3.812, 5.999], [10.037, 3.315, 14.368], [6.921, 6.964, 12.645], [0.049, 7.833, 8.296], [1.925, 8.418, 13.467], [2.859, 7.511, 6.895], [0.875, 6.159, 12.78], [9.984, 9.557, 6.295], [7.453, 10.184, 12.743], [9.77, 0.587, 6.788], [8.775, 3.55, 22.545], [1.782, 8.801, 22.552], [7.026, 10.215, 23.03], [3.526, 1.155, 24.559], [10.389, 3.688, 18.663], [2.164, 8.586, 20.442], [10.409, 5.846, 19.048], [5.277, 2.302, 24.133], [8.308, 9.975, 18.567], [10.433, 4.77, 20.885], [3.531, 8.846, 24.51], [1.59, 10.318, 17.331], [9.244, 7.533, 18.94], [1.779, 6.079, 22.742], [7.028, 6.406, 24.554], [10.484, 9.914, 20.656], [7.027, 4.964, 23.029], [1.778, 3.551, 22.548], [9.471, 1.81, 14.237], [5.28, 3.548, 22.546], [3.527, 10.214, 23.034], [7.097, 4.575, 21.024], [8.777, 8.799, 22.548], [6.734, 6.194, 18.409], [0.029, 6.405, 24.556], [5.276, 0.827, 22.745], [7.028, 1.156, 24.555], [8.857, 4.378, 14.796], [3.543, 5.884, 19.235], [3.883, 7.516, 20.484], [8.776, 2.302, 24.13], [3.529, 3.597, 24.504], [6.95, 10.07, 20.934], [1.78, 7.55, 24.134], [1.778, 0.829, 22.744], [0.027, 1.157, 24.557], [3.529, 6.404, 24.555], [4.912, 7.481, 14.908], [0.058, 5.849, 17.05], [8.266, 2.4, 17.08], [0.028, 10.216, 23.033], [3.528, 4.964, 23.028], [8.774, 8.705, 16.99], [0.287, 8.725, 17.031], [5.4, 3.388, 20.446], [4.868, 8.584, 16.761], [5.376, 4.848, 19.065], [2.578, 4.367, 18.27], [7.009, 2.356, 19.687], [5.278, 7.551, 24.13], [1.778, 2.302, 24.132], [0.027, 8.847, 24.508], [5.266, 9.058, 20.35], [3.541, 10.017, 20.969], [5.123, 2.787, 17.042], [8.778, 0.826, 22.742], [8.461, 8.914, 20.241], [5.276, 8.799, 22.545], [9.195, 4.095, 16.927], [1.612, 6.759, 19.61], [5.278, 6.076, 22.74], [2.502, 9.253, 18.682], [7.025, 8.848, 24.505], [4.694, 6.874, 17.901], [7.028, 3.599, 24.506], [8.709, 10.332, 15.837], [0.025, 3.598, 24.503], [0.027, 4.966, 23.03], [8.778, 7.551, 24.133], [8.778, 6.078, 22.742], [10.08, 1.813, 20.648], [8.711, 3.491, 20.346], [7.382, 5.216, 16.729], [3.842, 2.22, 19.984], [3.274, 3.406, 16.171], [4.563, 2.285, 13.056], [8.954, 5.619, 12.014], [0.504, 3.434, 15.671], [5.852, 1.839, 12.867], [7.157, 6.19, 14.719], [3.281, 10.366, 14.459], [2.749, 5.842, 15.21], [3.511, 4.698, 20.887], [6.547, 1.212, 17.534], [5.346, 9.724, 18.452], [1.83, 3.02, 20.093], [0.833, 0.894, 18.927], [9.435, 0.213, 10.976], [0.849, 0.185, 15.325], [6.902, 7.796, 16.902], [5.087, 4.994, 14.406], [6.817, 7.653, 19.929], [0.9, 7.261, 15.408], [9.121, 7.476, 15.288], [0.058, 0.699, 20.036]]}, "structure_after_r2SCAN": {"cell_angstrom": [10.5, 10.5, 30.0], "elements": "O O O O O O Si O Si Si Si O O O O O Si Si Si O O O O O O Si Si Si O O O Si O O O O Si O O O O Si O O O O Si Si O O Si Si O O Si O O O O O Si Si Si Si O O O Si O O O Si O O Hf O O Hf Hf Hf O O O Hf O O O O Hf O O O Hf O O Hf O O O O Hf O Hf O O Hf O O O O O O Hf Hf Hf O Hf Hf O O O Hf Hf O Hf O O O Hf O Hf O O O O O O O O Hf Hf O O Hf O O Th B O O O Th Th O O Th O Th O O O O O O Th O B", "tags": "01000110010010111010110110011101111010000110111101110000110000011010101022221112112112212212212122211122122221112211111112221112121121212122221111111111111111111111111", "positions_angstrom": [[2.609, 7.785, 8.478], [2.639, 0.964, 16.583], [5.663, 5.964, 8.695], [4.306, 8.141, 6.53], [8.296, 1.01, 6.367], [9.808, 9.653, 13.437], [10.289, 4.856, 11.974], [8.242, 5.737, 7.69], [5.286, 4.387, 8.629], [9.656, 0.098, 14.746], [10.488, 8.053, 6.644], [6.395, 3.799, 7.62], [3.69, 1.884, 14.177], [2.153, 3.563, 5.91], [5.181, 3.736, 10.093], [1.134, 9.762, 9.755], [3.845, 5.928, 14.184], [8.825, 5.439, 6.204], [1.3, 8.191, 9.342], [3.838, 4.085, 7.967], [4.044, 1.453, 9.572], [3.311, 6.257, 12.644], [0.274, 1.742, 6.2], [5.043, 9.979, 15.729], [6.079, 0.255, 10.698], [6.728, 1.001, 6.697], [0.624, 3.317, 6.444], [5.955, 0.174, 12.306], [7.69, 6.768, 9.988], [8.147, 4.676, 18.829], [6.477, 1.127, 8.325], [5.348, 0.513, 9.312], [2.647, 8.604, 16.061], [8.952, 8.106, 11.648], [3.76, 2.63, 11.996], [6.797, 8.0, 7.714], [0.961, 3.412, 9.578], [1.538, 8.068, 6.126], [9.853, 0.628, 8.394], [2.889, 5.972, 6.455], [6.051, 10.086, 6.273], [1.917, 7.042, 12.295], [0.631, 1.914, 10.113], [4.785, 4.361, 5.55], [-0.06, 3.515, 12.853], [2.5, 3.601, 10.004], [3.854, 2.839, 10.41], [0.01, 0.447, 9.836], [9.567, 6.902, 5.906], [0.164, 4.534, 10.442], [8.853, 9.629, 12.149], [7.983, 6.814, 11.558], [9.976, 4.324, 5.874], [4.895, 9.647, 8.595], [7.15, 6.618, 8.507], [6.222, 2.207, 5.713], [4.63, 9.874, 12.744], [1.552, 7.406, 10.756], [7.487, 4.775, 5.441], [0.604, 3.731, 7.999], [3.409, 4.463, 6.433], [5.507, 8.925, 7.276], [6.265, 3.812, 5.999], [9.85, 3.066, 14.297], [6.782, 6.854, 12.6], [0.049, 7.833, 8.296], [1.81, 8.205, 13.416], [2.859, 7.511, 6.895], [0.711, 5.987, 12.74], [9.984, 9.557, 6.295], [7.392, 10.052, 12.705], [9.77, 0.587, 6.788], [8.463, 3.179, 22.454], [1.47, 8.43, 22.461], [6.714, 9.843, 22.94], [3.214, 0.784, 24.468], [10.155, 3.39, 18.571], [1.861, 8.239, 20.349], [10.128, 5.529, 18.98], [4.965, 1.931, 24.042], [8.029, 9.66, 18.479], [10.118, 4.425, 20.805], [3.219, 8.475, 24.42], [1.428, 10.025, 17.264], [8.967, 7.214, 18.862], [1.467, 5.708, 22.652], [6.716, 6.034, 24.464], [10.196, 9.568, 20.568], [6.715, 4.593, 22.938], [1.466, 3.18, 22.457], [9.28, 1.561, 14.163], [4.968, 3.177, 22.456], [3.215, 9.843, 22.943], [6.801, 4.217, 20.935], [8.465, 8.428, 22.458], [6.481, 5.868, 18.317], [-0.283, 6.034, 24.466], [4.964, 0.456, 22.654], [6.716, 0.785, 24.464], [8.646, 4.098, 14.714], [3.289, 5.562, 19.16], [3.595, 7.17, 20.406], [8.464, 1.931, 24.039], [3.217, 3.226, 24.414], [6.64, 9.721, 20.851], [1.468, 7.179, 24.044], [1.466, 0.458, 22.653], [-0.285, 0.786, 24.466], [3.217, 6.032, 24.464], [4.701, 7.178, 14.836], [-0.184, 5.57, 16.989], [8.084, 2.084, 17.034], [-0.284, 9.844, 22.942], [3.216, 4.593, 22.938], [8.558, 8.409, 16.907], [0.063, 8.457, 16.942], [5.103, 3.048, 20.349], [4.655, 8.26, 16.704], [5.111, 4.545, 19.001], [2.338, 4.042, 18.188], [6.709, 2.017, 19.588], [4.966, 7.18, 24.04], [1.466, 1.93, 24.042], [-0.285, 8.476, 24.417], [4.961, 8.716, 20.261], [3.234, 9.662, 20.882], [4.967, 2.511, 16.94], [8.465, 0.455, 22.652], [8.155, 8.59, 20.148], [4.964, 8.428, 22.455], [8.953, 3.784, 16.853], [1.333, 6.402, 19.551], [4.966, 5.705, 22.649], [2.266, 8.86, 18.594], [6.713, 8.476, 24.414], [4.427, 6.542, 17.795], [6.716, 3.227, 24.416], [8.498, 10.048, 15.762], [-0.287, 3.227, 24.413], [-0.285, 4.595, 22.939], [8.466, 7.18, 24.043], [8.466, 5.707, 22.652], [9.752, 1.458, 20.518], [8.406, 3.139, 20.255], [7.154, 4.924, 16.633], [3.561, 1.885, 19.854], [3.084, 3.111, 16.132], [4.45, 2.126, 13.056], [8.796, 5.459, 12.011], [0.317, 3.182, 15.59], [5.751, 1.682, 12.938], [6.964, 5.901, 14.626], [3.165, 10.076, 14.381], [2.544, 5.554, 15.131], [3.224, 4.339, 20.795], [6.319, 0.878, 17.442], [5.086, 9.406, 18.374], [1.544, 2.696, 19.988], [0.634, 0.546, 18.89], [9.418, 0.096, 10.973], [0.65, 0.004, 15.348], [6.673, 7.491, 16.829], [4.89, 4.698, 14.301], [6.523, 7.322, 19.831], [0.675, 6.956, 15.346], [8.903, 7.182, 15.209], [-0.22, 0.347, 19.946]]}, "run_times": ["melt and quench of 2 cells with the learned potential PET-MAD, 64 runs (167 atoms): 2,367 to 5,486 s each on 4 vCPUs (AMD EPYC, Intel Xeon).", "r²SCAN relaxation, 128 runs (167 atoms): 151 to 1,305 s each on 16 vCPUs (AMD EPYC, Intel Xeon).", "HSE06 single point, 4 runs (167 atoms): 779 to 1,494 s each on 16 vCPUs (AMD EPYC, Intel Xeon)."]}